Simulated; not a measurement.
{"material": "amorphous Ba₀.₇Si₀.₃O₁.₃ on GaN", "family": "amorphous insulators on GaN and silicon carbide", "design": {"channel": "GaN", "host": "Ba", "guest": "Si", "share": 0.3, "nitrogen": 0}, "what": "one cell of amorphous Ba₀.₇Si₀.₃O₁.₃", "formula": "Ba30O56Si13", "method": "Quenched from the melt with the learned potential PET-MAD, which also gave the vibrations, and relaxed with its cell in r²SCAN (our DFT code). The gap with vibrations is from one snapshot, so its difference from the gap at rest is noisy. A gap is at Γ. It passes over one filled level for every 20 anions, and up to as many empty ones that are spread over fewer than ten atoms. Our DFT code is version 0.2.0, and VASP is version 6.6.1, in our patched build r10. PET-MAD gives forces in two ways, as the gradient of its energy and by a quicker direct prediction, which needn't agree with it. This cell was quenched with the gradient, and the glasses in the method's own check against measurements with the direct forces. The optical permittivity is from r²SCAN in VASP.", "check_against_measurements": {"summary": "Barriers for holes were compared with 18 photoemission values from three groups, mostly of simple oxides on GaN. A change of insulator within one group's values was 0.63 eV off, against 1.03 eV for predicting no change, but among the metal oxides alone it was hardly better than predicting no change. Barriers for electrons failed the same check (1.6 eV off, no better than no change), and oxynitrides, the interface's own dipole and the other properties are unchecked.", "properties": {"barrier for holes": {"bar": "missed, with an error in a change of 0.63 eV, where 0.5 was allowed and predicting no change gives 1.03", "least_change_taken_as_resolved": "0.65 eV"}}, "failed": {"barrier for electrons": "an error in a change of 1.63 eV, against a bar of 0.50 and 1.60 for predicting no change"}}, "known_limit": "Against 12 measured cases on GaN and SiC, ten of this method's conduction edges were within about 0.8 eV, as often high as low. MgO's was about 3 eV too low, and that of an oxide of Al and Ti 1.5 eV too high. So a change in the barrier for electrons between insulators was no better than predicting none.", "caveats": ["By our own rule, a cell is partly crystallised if its cations' strongest Bragg peak is over half a perfect crystal's. Glassy ones have 0.15 to 0.4 of it, and some lie between.", "The hybrid's gaps of these glasses can miss those of real films by about 2 eV either way. Silica's is 9.9 eV against a measured 8.9 (Afanas'ev and Stesmans, 2000), and MgO's barriers on GaN are 2.3 eV for holes and 0.1 for electrons, against a measured 1.2 and 2.8 (Supardan and colleagues, 2019)."], "quench_ps": 13.8, "partly_crystallised": false, "density_g_cm3": 4.565, "optical_permittivity_zz": 2.986, "gap_ev": {"r2scan": 3.136, "hse06": 4.019, "dielectric_dependent_pbe0": 5.438, "dielectric_dependent_pbe0_with_vibrations": 5.187}, "cations": {"Ba": {"anions_around": 5.7, "median_bond_angstrom": 2.714}, "Si": {"anions_around": 4.0, "median_bond_angstrom": 1.639}}, "largest_force_left_ev_angstrom": 0.065, "structure_from_learned_potential": {"lattice_angstrom": [[12.53, 0.0, 0.0], [0.0, 12.53, 0.0], [0.0, 0.0, 12.53]], "sites_fractional": [["O", 0.0982, 0.9611, 0.1188], ["Ba", 0.2548, 0.8373, 0.0791], ["Ba", 0.8184, 0.0995, 0.7985], ["O", 0.9078, 0.2651, 0.5377], ["O", 0.3953, 0.4942, 0.2106], ["Si", 0.4572, 0.0612, 0.0554], ["O", 0.833, 0.0296, 0.3164], ["Ba", 0.5874, 0.8948, 0.5029], ["Si", 0.1485, 0.8728, 0.8289], ["O", 0.9434, 0.5231, 0.8997], ["Ba", 0.7926, 0.6797, 0.5539], ["O", 0.472, 0.7075, 0.746], ["O", 0.9706, 0.8865, 0.4013], ["O", 0.4649, 0.5345, 0.6325], ["O", 0.8869, 0.7673, 0.7082], ["Ba", 0.398, 0.3165, 0.0773], ["O", 0.7409, 0.9316, 0.0597], ["O", 0.1074, 0.7814, 0.9147], ["Ba", 0.0526, 0.0559, 0.2897], ["O", 0.2705, 0.8644, 0.2907], ["O", 0.4353, 0.2068, 0.6541], ["Ba", 0.2626, 0.1084, 0.7426], ["O", 0.4818, 0.8712, 0.3339], ["O", 0.91, 0.1131, 0.979], ["Ba", 0.3746, 0.0865, 0.3146], ["O", 0.5803, 0.6957, 0.5585], ["O", 0.166, 0.8176, 0.7104], ["O", 0.1257, 0.6062, 0.5435], ["Ba", 0.5467, 0.2378, 0.84], ["Si", 0.5173, 0.1157, 0.6088], ["Ba", 0.8413, 0.6192, 0.2477], ["Si", 0.2238, 0.3636, 0.8696], ["O", 0.6586, 0.5942, 0.3032], ["O", 0.0435, 0.4246, 0.4733], ["O", 0.6553, 0.598, 0.7305], ["O", 0.4128, 0.1175, 0.9454], ["O", 0.3487, 0.728, 0.4307], ["Ba", 0.76, 0.4543, 0.8455], ["O", 0.7719, 0.8195, 0.3452], ["O", 0.2763, 0.2875, 0.4377], ["O", 0.1495, 0.2577, 0.8474], ["Ba", 0.012, 0.3466, 0.6992], ["Ba", 0.4999, 0.5695, 0.4], ["O", 0.2072, 0.3952, 0.9955], ["Si", 0.8434, 0.92, 0.3883], ["Ba", 0.9742, 0.3002, 0.9756], ["Ba", 0.1243, 0.7381, 0.3662], ["O", 0.4677, 0.0002, 0.6496], ["Ba", 0.953, 0.923, 0.9999], ["Si", 0.1846, 0.2048, 0.4777], ["O", 0.0728, 0.2392, 0.4055], ["Ba", 0.1897, 0.3828, 0.2713], ["O", 0.9725, 0.2387, 0.1809], ["O", 0.8941, 0.3448, 0.3445], ["Ba", 0.3296, 0.3727, 0.6194], ["Si", 0.9167, 0.3509, 0.2127], ["O", 0.2031, 0.0828, 0.4441], ["O", 0.935, 0.5332, 0.6142], ["O", 0.1933, 0.4627, 0.7887], ["O", 0.2596, 0.9263, 0.8723], ["Ba", 0.6286, 0.7997, 0.1867], ["Ba", 0.7576, 0.7274, 0.8739], ["O", 0.6664, 0.9055, 0.8611], ["Ba", 0.7432, 0.1575, 0.4751], ["O", 0.5358, 0.9567, 0.0193], ["Ba", 0.6346, 0.4856, 0.1245], ["O", 0.5347, 0.1087, 0.4792], ["Ba", 0.7728, 0.1384, 0.1311], ["Ba", 0.986, 0.9116, 0.6214], ["Si", 0.3378, 0.6049, 0.1727], ["Ba", 0.2981, 0.6951, 0.6186], ["Ba", 0.4267, 0.5382, 0.8797], ["Ba", 0.4601, 0.8986, 0.8198], ["O", 0.2637, 0.2206, 0.1872], ["O", 0.4074, 0.707, 0.2298], ["O", 0.8505, 0.2876, 0.8082], ["Si", 0.0134, 0.5477, 0.5125], ["Ba", 0.192, 0.1169, 0.0329], ["O", 0.9552, 0.6148, 0.4191], ["O", 0.3498, 0.3362, 0.8466], ["Ba", 0.039, 0.6375, 0.7618], ["O", 0.7978, 0.9521, 0.5095], ["O", 0.9932, 0.4526, 0.1841], ["O", 0.5184, 0.1454, 0.1319], ["O", 0.6363, 0.1372, 0.6615], ["Ba", 0.0985, 0.563, 0.0284], ["Si", 0.9742, 0.3169, 0.4431], ["O", 0.6715, 0.1005, 0.9436], ["O", 0.8014, 0.3631, 0.1544], ["O", 0.163, 0.2256, 0.6039], ["Si", 0.5469, 0.6323, 0.6675], ["O", 0.3424, 0.6257, 0.0451], ["O", 0.2138, 0.6141, 0.2134], ["Si", 0.3753, 0.7993, 0.3248], ["Si", 0.6593, 0.9749, 0.9696], ["O", 0.0602, 0.9686, 0.8127], ["O", 0.3578, 0.0056, 0.115], ["O", 0.7187, 0.6526, 0.0631], ["O", 0.5699, 0.418, 0.9423]]}, "structure_after_r2scan": {"lattice_angstrom": [[12.208, 0.161, -0.066], [0.161, 12.586, 0.086], [-0.066, 0.086, 12.742]], "sites_fractional": [["O", 0.0987, 0.9575, 0.1172], ["Ba", 0.2595, 0.8351, 0.0766], ["Ba", 0.8221, 0.101, 0.7995], ["O", 0.8987, 0.2741, 0.5305], ["O", 0.3961, 0.4933, 0.2202], ["Si", 0.4607, 0.0608, 0.0561], ["O", 0.8303, 0.0319, 0.3167], ["Ba", 0.5881, 0.8922, 0.5008], ["Si", 0.1517, 0.8718, 0.8273], ["O", 0.9273, 0.5584, 0.9037], ["Ba", 0.7934, 0.6697, 0.5575], ["O", 0.4791, 0.6996, 0.7588], ["O", 0.9733, 0.8875, 0.4013], ["O", 0.4642, 0.5313, 0.6432], ["O", 0.8885, 0.7637, 0.6999], ["Ba", 0.4015, 0.315, 0.0758], ["O", 0.7474, 0.9424, 0.0675], ["O", 0.1119, 0.7821, 0.9137], ["Ba", 0.0546, 0.0523, 0.2876], ["O", 0.2656, 0.8666, 0.285], ["O", 0.4316, 0.2048, 0.6529], ["Ba", 0.2629, 0.1068, 0.7426], ["O", 0.481, 0.8713, 0.3312], ["O", 0.9195, 0.1149, 0.9798], ["Ba", 0.3759, 0.0836, 0.3124], ["O", 0.5706, 0.6949, 0.5671], ["O", 0.1704, 0.8151, 0.7125], ["O", 0.1443, 0.5952, 0.5388], ["Ba", 0.5443, 0.2411, 0.8346], ["Si", 0.5166, 0.1125, 0.6105], ["Ba", 0.8416, 0.62, 0.2546], ["Si", 0.2182, 0.3598, 0.8646], ["O", 0.6594, 0.59, 0.3114], ["O", 0.0476, 0.4213, 0.4688], ["O", 0.6668, 0.5894, 0.7268], ["O", 0.4127, 0.1266, 0.953], ["O", 0.3481, 0.7295, 0.4251], ["Ba", 0.7528, 0.4547, 0.8635], ["O", 0.7693, 0.8235, 0.3471], ["O", 0.2746, 0.2835, 0.4365], ["O", 0.1447, 0.2538, 0.8481], ["Ba", 0.0043, 0.3399, 0.6935], ["Ba", 0.4991, 0.5682, 0.407], ["O", 0.2053, 0.3969, 0.9868], ["Si", 0.8424, 0.922, 0.3882], ["Ba", 0.9747, 0.2973, 0.9776], ["Ba", 0.1249, 0.7368, 0.3636], ["O", 0.4692, 0.9977, 0.653], ["Ba", 0.9536, 0.9227, 0.9966], ["Si", 0.183, 0.2005, 0.4755], ["O", 0.067, 0.2353, 0.4034], ["Ba", 0.187, 0.3795, 0.271], ["O", 0.9702, 0.2428, 0.1817], ["O", 0.8905, 0.3548, 0.339], ["Ba", 0.3193, 0.3754, 0.6153], ["Si", 0.9104, 0.3554, 0.2089], ["O", 0.205, 0.0797, 0.4418], ["O", 0.9498, 0.5307, 0.6144], ["O", 0.1797, 0.4556, 0.7823], ["O", 0.2649, 0.9249, 0.8697], ["Ba", 0.6291, 0.8128, 0.1858], ["Ba", 0.7693, 0.7195, 0.8767], ["O", 0.686, 0.9096, 0.8674], ["Ba", 0.7391, 0.1568, 0.4732], ["O", 0.5401, 0.9577, 0.0137], ["Ba", 0.6214, 0.5022, 0.128], ["O", 0.5322, 0.1041, 0.4829], ["Ba", 0.7695, 0.1426, 0.1334], ["Ba", 0.9849, 0.9098, 0.6187], ["Si", 0.337, 0.603, 0.1763], ["Ba", 0.3082, 0.7033, 0.614], ["Ba", 0.4096, 0.5363, 0.8777], ["Ba", 0.4719, 0.8928, 0.8201], ["O", 0.2638, 0.2206, 0.1839], ["O", 0.4054, 0.707, 0.2286], ["O", 0.8469, 0.2918, 0.8136], ["Si", 0.0259, 0.5441, 0.5121], ["Ba", 0.1913, 0.1148, 0.0331], ["O", 0.9615, 0.6155, 0.4236], ["O", 0.3467, 0.3334, 0.8386], ["Ba", 0.0464, 0.6369, 0.7606], ["O", 0.7972, 0.9547, 0.5069], ["O", 0.9871, 0.4556, 0.1782], ["O", 0.5266, 0.1367, 0.1357], ["O", 0.6387, 0.135, 0.6614], ["Ba", 0.0914, 0.5667, 0.0306], ["Si", 0.9703, 0.3203, 0.4379], ["O", 0.6735, 0.1048, 0.9426], ["O", 0.7917, 0.3665, 0.1503], ["O", 0.1588, 0.2195, 0.5993], ["Si", 0.5496, 0.6262, 0.6749], ["O", 0.3456, 0.6189, 0.0502], ["O", 0.2086, 0.6147, 0.2109], ["Si", 0.3737, 0.8002, 0.3205], ["Si", 0.6676, 0.9796, 0.9713], ["O", 0.0584, 0.9671, 0.8081], ["O", 0.3612, 0.0032, 0.1139], ["O", 0.7147, 0.6636, 0.0711], ["O", 0.56, 0.4198, 0.948]]}, "run_times": ["r²SCAN and HSE06 on the channel's crystal in our DFT code (4 atoms): 11 s on 16 vCPUs (Intel Xeon).", "melt and quench of the insulator on the channel with PET-MAD, 10 runs (278 atoms): 773 to 8,882 s each on 16 vCPUs (AMD EPYC, Intel Xeon).", "r²SCAN relaxation of the stack in our DFT code, 10 runs (368 atoms): 432 to 838 s each on 16 vCPUs (AMD EPYC).", "melt, quench and vibrations of the glass with PET-MAD, on its energy's gradient, 6 runs (99 atoms): 2,307 to 2,384 s each on 4 vCPUs (AMD EPYC).", "r²SCAN relaxation of the glass in our DFT code, 6 runs (99 atoms): 312 to 869 s each on 16 vCPUs (AMD EPYC, Intel Xeon).", "levels of the glass in our DFT code, once with HSE06 and twice with dielectric-dependent PBE0, 6 runs (99 atoms): 325 to 898 s each on 16 vCPUs (AMD EPYC, Intel Xeon)."]}